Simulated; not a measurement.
{"formula": "FeRu5Al4", "space_group": "P4/mmm", "property": "magnetic moments under pressure", "method": {"name": "r²SCAN, from cells of slightly less and more volume with the shape and atoms relaxed, at 0 K", "program": "dft", "known_error": "In our tests of r²SCAN on three strongly magnetic metals, the net moment's fall with pressure was within 12% of the measured one in two of them, but three times too small in YFe₂, and in 29 crystals whose d ln m/d ln V was 1 or more, another meta-GGA found no magnetic order in half, and typically differed by a factor of two in the rest."}, "notes": ["The remaining notes are on the crystal's structure and ground state.", "r²SCAN puts the magnetic metals Cr, Fe and Co too low in energy beside many of their compounds, so one that has been made can seem unstable, most of all where that element is among its competing phases.", "r²SCAN can give a metal moments that are too large, or that the real one lacks, and can choose the wrong order."], "values": {"log_moment_slope_with_log_volume": 0.97, "hydrostatic_bulk_modulus_GPa": 224}, "structure": {"cell": {"a": 2.973, "c": 14.917}, "sites": [["Fe", "1a", 0, 0, 0], ["Ru", "1d", 0.5, 0.5, 0.5], ["Ru", "2h", 0.5, 0.5, 0.0976], ["Ru", "2h", 0.5, 0.5, 0.2994], ["Al", "2g", 0, 0, 0.2014], ["Al", "2g", 0, 0, 0.4]], "relaxed_in": "r²SCAN", "starting_structure": "a calculated one from the Alexandria database"}, "ground_state": {"method": "r²SCAN", "program": "dft", "energy_above_hull_meV_per_atom": 25, "magnetic_order": "antiferromagnetic"}, "notes_on_the_results": {"notes": ["With 2% less and more volume (steps of 0.02 in ln V), and the shape and atoms relaxed, in the same magnetic order, the pressure changes by +4.68 and −4.28 GPa, which is a bulk modulus of 224 GPa. Each 1% of volume changes a by 0.33% and c by 0.34%.", "The integral of the spin density's size, which is 0.39 μB per atom, changes by −1.88% when squeezed and by +1.99% when stretched, so d ln m/d ln V is 0.97."]}, "run_times": {"this_property": ["r²SCAN relaxation in a fixed cell, 6 runs (40 atoms, 180 k-points, spin-polarised): from 69 s to 3.1 min (both of those: 3 steps) on 16 vCPUs, summing to 11 min."]}}